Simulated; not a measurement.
{"formula": "Rb3AlBi2", "space_group": "Ibam", "property": "orbital make-up of the electronic states", "method": {"name": "r²SCAN+rVV10, with Löwdin's projections of the states", "program": "our DFT code", "known_error": "In our tests on 61 crystals, our DFT code and VASP agreed within 0.05 eV on a centre and 1 point on a share nine times in ten, but another choice of orbitals often changes a share by 10 to 60% of itself, and typically moves a centre by 0.1 eV, or by 0.3 for an early metal's d and 0.7 for a metal's p."}, "notes": ["Our DFT code projects the states on free atoms' orbitals, made orthogonal by Löwdin's method, and our own script averages over energy, so counts and shares are approximate.", "A shell's centre is the mean energy of the middle 80% of its filled states, over all its element's atoms, and its marks are the means around their 10% and 90% points. Its count includes its share of the bonds, so a formally empty shell has one too.", "Energies are from the valence-band top, and states are counted down to −17 eV. A shell may have gaps between its marks, so its centre is a mean and needn't be a level. Weight in a distant band can pull a mark far out, and the centre too.", "The shares of the highest filled and the lowest empty state are means over any states that are degenerate with them. Those within 0.3 eV can differ, since a flatter band nearby can outweigh that state.", "These states are calculated without spin–orbit coupling, which would split Bi 6p and Rb 4p, and could mix or swap the make-up of the band edges.", "The remaining notes are on the crystal's structure and ground state.", "The ground state's two gaps alone don't show whether spin–orbit coupling has inverted the bands.", "Without spin–orbit coupling, the gap in r²SCAN+rVV10 of a compound of Pb, Bi or Po can be far wider than the real one, as it is in PbTe and Bi₂Te₃.", "With spin–orbit coupling a gap in r²SCAN+rVV10 is usually too narrow, unless the bands are inverted, so it needn't be nearer the real one than the gap without."], "caution": "Some of these results are doubtful; see the notes after them.", "structure": {"cell": {"a": 8.874, "b": 15.549, "c": 7.418}, "sites": [["Rb", "4a", 0, 0, 0.25], ["Rb", "8j", 0.2015, 0.3257, 0], ["Al", "4b", 0.5, 0, 0.25], ["Bi", "8j", 0.1805, 0.5923, 0]], "relaxed_in": "r²SCAN+rVV10", "starting_structure": "a guess, made by putting other elements into another crystal's structure, and relaxing or resizing it with learned potentials"}, "values": {"filled_shells": {"Rb 4p": {"electrons_per_atom": 6.0, "centre_eV": -12.35, "lower_mark_eV": -12.7, "upper_mark_eV": -12.2}, "Al 3p": {"electrons_per_atom": 1.9, "centre_eV": null, "lower_mark_eV": null, "upper_mark_eV": -1.0}, "Bi 6s": {"electrons_per_atom": 1.7, "centre_eV": -9.99, "lower_mark_eV": -10.6, "upper_mark_eV": -7.6}, "Bi 6p": {"electrons_per_atom": 4.2, "centre_eV": -1.24, "lower_mark_eV": -3.7, "upper_mark_eV": -0.3}}, "shares_within_0.3_eV_of_the_valence_band_top_percent": {"Bi 6p": 91, "Al 3p": 1, "the rest": 8}, "shares_within_0.3_eV_of_the_conduction_band_bottom_percent": {"Bi 6s": 18, "Bi 6p": 16, "the rest": 66}, "shares_of_the_highest_filled_state_percent": {"Bi 6p": 95, "the rest": 5}, "shares_of_the_lowest_empty_state_percent": {"Bi 6s": 22, "Bi 6p": 2, "the rest": 76}}, "ground_state": {"method": "r²SCAN+rVV10", "program": "our DFT code", "energy_above_hull_meV_per_atom": 4, "magnetic_order": "none"}, "notes_on_the_results": {"notes": ["Part of Al 3p lies far down, among the s bands, which pull its lower mark down to −10.2 eV, and can pull its centre too, which comes out at −3.35 eV, so neither is given as a value.", "The highest energy at which Rb 4p holds most of the states is −12.18 eV, and the next band begins 1.45 eV above that.", "The rest of the states lies in shells that aren't named, such as most elements' outer s, or in no orbital, as between the atoms. At the conduction-band bottom it is so large that the named shells are a poor description. Most metals' empty p shells aren't projected on, so their neighbours' counts and shares take in part of that weight."]}, "run_times": {"this_property": ["Our DFT code, r²SCAN+rVV10 single point with density of states (12 atoms, 5×5×5 k-mesh, 9×9×9 k-mesh for the density of states): 70 s on 16 vCPUs (Intel Xeon)."]}}